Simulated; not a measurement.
{"formula": "La6NiAg2", "space_group": "P2_1/c", "property": "relaxed structure and formation energy", "method": {"name": "r²SCAN", "program": "dft", "known_error": "On alloys and other crystals with few anions or none in our tests, it missed measured formation enthalpies by 0.05 eV per atom and volumes by 1.5% on average. Its competing phases and elements may have used any of our builds. Put on one zero, their energies agreed within 0.13 meV per atom in nine of ten, but about one magnetic run in fifty ended in another state."}, "notes": ["A learned potential took the relaxation's first steps, and DFT finished it. No distortion of lower symmetry was looked for, except any that an order of spins or orbitals brings, so the crystal may be unstable against one.", "The hull is built from a list of measured and predicted phases of these elements, in the same method. Most of those were relaxed by a learned potential and then loosely by DFT, which in a few left the potential's cell as it was.", "In our tests the cohesive energies of 22 transition metals missed by 0.4 eV per atom on average, and a compound carries its elements' errors in proportion.", "The states at the Fermi level are averaged over about 0.1 eV.", "A label such as La1 counts that element's sites, in the structure's order.", "The formation energy is relative to double hcp La, ferromagnetic fcc Ni and fcc Ag.", "Our list of phases has no other structure of this formula, so none was compared."], "caution": "Some of these results are doubtful; see the notes after them.", "structure": {"cell": {"a": 6.921, "b": 7.677, "c": 12.415, "beta": 119.63}, "sites": [["La", "4e", 0.1213, 0.0221, 0.2549], ["La", "4e", 0.2249, 0.6744, 0.0521], ["La", "4e", 0.3686, 0.1894, 0.055], ["Ni", "2a", 0, 0, 0], ["Ag", "4e", 0.3288, 0.1054, 0.7656]], "relaxed_in": "r²SCAN", "before_relaxation": {"source": "a calculated one from the Alexandria database", "space_group": "P2_1/c", "cell": {"a": 6.615, "b": 7.912, "c": 12.293, "beta": 119.02}, "sites": [["La", "4e", 0.1169, 0.0327, 0.2498], ["La", "4e", 0.1982, 0.6662, 0.0455], ["La", "4e", 0.388, 0.2012, 0.0514], ["Ni", "2a", 0, 0, 0], ["Ag", "4e", 0.3547, 0.1073, 0.7688]]}}, "values": {"formation_energy_eV_per_atom": -0.14, "energy_above_hull_meV_per_atom": 56, "cohesive_energy_eV_per_atom": 3.92, "band_gap_eV": 0.0, "states_at_fermi_level_per_eV_per_atom": 1.14, "unenhanced_sommerfeld_coefficient_mJ_per_K2_per_mol_of_atoms": 2.68, "density_g_per_cm3": 6.42, "volume_Å3_per_atom": 31.86, "magnetic_order": "ferromagnetic", "kind_of_order_is_decided_in_this_method": false, "net_moment_μB_per_formula_unit": 1.28, "dimensions_of_bonding": 3, "is_polar": false, "nearest_neighbours_Å": {"La–Ni": 2.71, "La–Ag": 3.14}, "neighbours": {"La1": "1 Ni at 2.85 Å, 3 Ag (1 at 3.15, 1 at 3.17 and 1 at 4.06 Å) and 10 La at 3.71 to 4.17 Å", "La2": "1 Ni at 2.85 Å, 3 Ag (1 at 3.21, 1 at 3.26 and 1 at 3.95 Å) and 9 La at 3.71 to 4.11 Å", "La3": "1 Ni at 2.71 Å, 3 Ag (1 at 3.14, 1 at 3.18 and 1 at 3.52 Å) and 9 La at 3.79 to 4.07 Å", "Ni": "6 La (2 at 2.71 and 4 at 2.85 Å) [octahedron, angles 86 to 94°]", "Ag": "9 La at 3.14 to 4.06 Å"}, "lowest_mixture_of_other_formulas": [{"formula": "La7Ni2Ag", "space_group": "P4/mbm", "share_of_atoms": 0.556, "formation_energy_eV_per_atom": -0.191, "structure_is_by_analogy": true}, {"formula": "La2Ag", "space_group": "Pnma", "share_of_atoms": 0.333, "formation_energy_eV_per_atom": -0.181, "structure_is_by_analogy": true}, {"formula": "LaAg", "space_group": "Pnma", "share_of_atoms": 0.111, "formation_energy_eV_per_atom": -0.268, "structure_is_by_analogy": true}], "energy_above_that_mixture_meV_per_atom": 56}, "notes_on_the_results": {"notes": ["The magnetic order is undecided, since the lowest states are too close to rank with confidence. DFT often gives a metal weak moments that the real one lacks, so this one's may not be real."]}, "run_times": {"relaxation_and_ground_state": ["The learned potential PET-OMat, first guess at the structure, which DFT may not use (18 atoms): 10 s on 4 vCPUs (AMD EPYC).", "r²SCAN single point (18 atoms, 24 k-points, spin-polarised): 4.0 min on 4 vCPUs (Intel Xeon).", "r²SCAN single point, 13 runs (18 atoms): from 12 s (60 k-points, light settings) to 3.0 min (168 k-points, spin-polarised) on 16 vCPUs (Intel Xeon), summing to 18 min.", "r²SCAN relaxation, 2 runs (18 atoms): 2.8 min (168 k-points, 9 steps) and 7.1 min (72 k-points, spin-polarised, 10 steps) on 16 vCPUs (Intel Xeon).", "r²SCAN single point with band energies (18 atoms, 168 k-points, bands at 136 k-points, spin-polarised): 4.8 min on 16 vCPUs (Intel Xeon).", "Together these used 9.0 vCPU-hours."]}}